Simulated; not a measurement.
{"formula": "HfPt8", "space_group": "I4/mmm", "property": "orbital make-up of the electronic states", "method": {"name": "r²SCAN, with Löwdin's projections of the states", "program": "our DFT code", "known_error": "In our tests on 61 crystals, our DFT code and VASP agreed within 0.05 eV on a centre and 1 point on a share nine times in ten, but another choice of orbitals often changes a share by 10 to 60% of itself, and typically moves a centre by 0.1 eV, or by 0.3 for an early metal's d and 0.7 for a metal's p."}, "notes": ["Our DFT code projects the states on free atoms' orbitals, made orthogonal by Löwdin's method, and our own script averages over energy, so counts and shares are approximate.", "A shell's centre is the mean energy of the middle 80% of its filled states, over all its element's atoms, and its marks are the means around their 10% and 90% points. Its count includes its share of the bonds, so a formally empty shell has one too.", "Energies are from the Fermi level, and states are counted down to −12 eV, or −17 for Hf 5d. A shell may have gaps between its marks, so its centre is a mean and needn't be a level. Weight in a distant band can pull a mark far out, and the centre too.", "Densities of states are of both spins, and are converged to about 5%, except beside narrow peaks and in dips. Those at the Fermi level are averaged over about 0.1 eV, so beside a steep edge they take in its tail.", "The rest of the states lies in shells that aren't named, such as most elements' outer s, or in no orbital, as between the atoms. Most metals' empty p shells aren't projected on, so their neighbours' counts and shares take in part of that weight.", "These states are calculated without spin–orbit coupling, which would split Hf 5d and Pt 5d."], "structure": {"cell": {"a": 8.431, "c": 3.96}, "sites": [["Hf", "2a", 0, 0, 0], ["Pt", "8h", 0.3357, 0.3357, 0], ["Pt", "8i", 0.3316, 0, 0]], "relaxed_in": "r²SCAN", "starting_structure": "a calculated one, made by putting other elements into a structure from the Materials Project or the Crystallography Open Database and relaxing it with the learned potential PET-OMat"}, "values": {"filled_shells": {"Hf 5d": {"electrons_per_atom": 2.9, "centre_eV": -3.83, "lower_mark_eV": -6.5, "upper_mark_eV": -1.2}, "Pt 5d": {"electrons_per_atom": 8.9, "centre_eV": -3.42, "lower_mark_eV": -6.0, "upper_mark_eV": -0.9}}, "states_at_the_fermi_level_per_eV_per_atom": 0.93, "mean_states_per_eV_per_atom_in_ranges_from_the_fermi_level": {"−1.5 to 0 eV": 1.1, "−0.3 to 0 eV": 0.98, "0 to 0.3 eV": 0.74, "0 to 1.5 eV": 0.38}, "shares_at_the_fermi_level_percent": {"Pt 5d": 92, "Hf 5d": 2, "the rest": 7}, "states_at_the_fermi_level_per_eV_per_atom_of_its_element": {"Hf 5d": 0.14, "Pt 5d": 0.96}}, "ground_state": {"method": "r²SCAN", "program": "our DFT code", "energy_above_hull_meV_per_atom": 0, "magnetic_order": "none"}, "notes_on_the_results": {"notes": ["Within 1.5 eV of the Fermi level the density of states, per eV and atom and averaged over about 0.1 eV, is highest (1.45) at −1.05 eV. Within 1.5 eV of the Fermi level it is lowest (0.18) at +1.35 eV."]}, "run_times": {"this_property": ["Our DFT code, r²SCAN single point with density of states (9 atoms, 10×10×10 k-mesh, 18×18×18 k-mesh for the density of states): 37 s on 16 vCPUs (AMD EPYC)."]}}